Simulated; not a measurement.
{"formula": "RbSbH2Cl8", "space_group": "P-1", "property": "relaxed structure and formation energy", "method": {"name": "r²SCAN+rVV10", "program": "dft", "known_error": "On layered crystals in our tests, it missed measured formation enthalpies by 0.08 eV per atom and volumes by 1.9% on average. Its competing phases and elements may have used any of our builds. Put on one zero, their energies agreed within 0.13 meV per atom in nine of ten, but about one magnetic run in fifty ended in another state."}, "notes": ["The values with spin–orbit coupling rest on a further run, with no atom moved. All the others leave it out.", "The hull is built from a list of measured and predicted phases of these elements, in the same method. Most of those were relaxed by a learned potential and then loosely by DFT, which in a few left the potential's cell as it was.", "A label such as Cl1 counts that element's sites, in the structure's order.", "The formation energy is relative to bcc Rb, rhombohedral Sb, H₂ molecules and Cl₂ molecules.", "Our list of phases has no other structure of this formula, so none was compared.", "The gap of a halide in r²SCAN+rVV10 is typically 25 to 35% too narrow, by our tests."], "caution": "Some of these results are doubtful; see the notes after them.", "values": {"formation_energy_eV_per_atom": -1.089, "energy_above_hull_meV_per_atom": 32, "cohesive_energy_eV_per_atom": 2.65, "band_gap_eV": 2.48, "gap_is_direct": false, "least_direct_gap_eV": 2.69, "density_g_per_cm3": 2.55, "volume_Å3_per_atom": 26.7, "magnetic_order": "none", "formation_energy_with_spin_orbit_eV_per_atom": -1.086, "band_gap_with_spin_orbit_eV": 2.48, "least_direct_gap_with_spin_orbit_eV": 2.7, "dimensions_of_bonding": 2, "is_polar": false, "nearest_neighbours_Å": {"H–Cl": 1.3, "Sb–Cl": 2.38, "Rb–Cl": 3.24}, "neighbours": {"Rb": "8 Cl at 3.24 to 3.66 Å", "Sb": "6 Cl (2 at 2.38, 2 at 2.39 and 2 at 2.40 Å) [SbCl₆ octahedron]", "H": "1 Cl at 1.30 Å, facing 1 Cl at 2.33 Å (Cl–H···Cl 175°)", "Cl1 and Cl2": "1 Sb at 2.39 to 2.40 Å and 1 Rb at 3.24 to 3.36 Å", "Cl3": "1 H at 2.33 Å (bonded to another atom) and 1 Sb at 2.38 Å", "Cl4": "1 H at 1.30 Å and 2 Rb at 3.63 and 3.66 Å (Rb–Cl–Rb 115°)"}, "lowest_mixture_of_other_formulas": [{"formula": "RbSbCl6", "space_group": "C2/c", "share_of_atoms": 0.667, "formation_energy_eV_per_atom": -1.365, "structure_is_from": "the Materials Project"}, {"formula": "HCl", "space_group": "Cmc2_1", "share_of_atoms": 0.333, "formation_energy_eV_per_atom": -0.632, "structure_is_from": "the Materials Project"}], "energy_above_that_mixture_meV_per_atom": 32}, "structure": {"cell": {"a": 6.144, "b": 6.212, "c": 8.971, "alpha": 76.86, "beta": 77.47, "gamma": 77.49}, "sites": [["Rb", "1a", 0, 0, 0], ["Sb", "1b", 0, 0, 0.5], ["H", "2i", 0.4727, 0.7058, 0.2685], ["Cl", "2i", 0.1711, 0.2101, 0.26], ["Cl", "2i", 0.0816, 0.2495, 0.6389], ["Cl", "2i", 0.3557, 0.7621, 0.5244], ["Cl", "2i", 0.5316, 0.6918, 0.1221]], "relaxed_in": "r²SCAN+rVV10", "before_relaxation": {"source": "a calculated one from the Alexandria database", "space_group": "P-1", "cell": {"a": 6.772, "b": 6.947, "c": 9.208, "alpha": 73.75, "beta": 79.14, "gamma": 74.3}, "sites": [["Rb", "1a", 0, 0, 0], ["Sb", "1b", 0, 0, 0.5], ["H", "2i", 0.4285, 0.7304, 0.2562], ["Cl", "2i", 0.1, 0.2175, 0.2566], ["Cl", "2i", 0.1118, 0.2055, 0.6266], ["Cl", "2i", 0.3416, 0.7752, 0.4933], ["Cl", "2i", 0.4839, 0.7091, 0.1161]]}}, "notes_on_the_results": {"notes": ["DFT reaches this structure both by itself and after a learned potential has taken the relaxation's first steps. No distortion of lower symmetry was looked for, except any that an order of spins or orbitals brings, so the crystal may be unstable against one.", "The crystal's relaxation moved far from the starting structure.", "The strongest bonds, judged by their lengths, form layers, and the shortest contact between those is H–Cl at 3.17 Å. Between atoms other than H it is Cl–Cl at 3.43 Å.", "No moments survive from a start with parallel spins.", "The band gap is indirect, from the zone-boundary point k = (0, 0.5, 0) to Γ. The least direct gap lies at a point near k = (0.17, 0.5, 0.44). Here k is in the reciprocal axes of the conventional cell."]}, "run_times": {"relaxation_and_ground_state": ["The learned potential PET-MAD, first guess at the structure, which DFT may not use (12 atoms): 15 s on 4 vCPUs (Intel Xeon).", "r²SCAN+rVV10 single point, 2 runs (12 atoms, 32 k-points, spin-polarised): 5 to 11 s each on 16 vCPUs.", "r²SCAN+rVV10 single point (12 atoms, 24 k-points): 10 s on 4 vCPUs (Intel Xeon).", "r²SCAN+rVV10 relaxation, 4 runs (12 atoms): from 7 s (24 k-points, 4 steps) to 15 s (32 k-points, 10 steps) on 16 vCPUs, summing to 38 s.", "r²SCAN+rVV10 single point with band energies, 2 runs (12 atoms, 32 k-points): 4 s (bands at 29 k-points) and 14 s (bands at 131 k-points) on 16 vCPUs.", "r²SCAN+rVV10+SOC single point with band energies (12 atoms, 24 k-points, bands at 14 k-points): 10 s on 16 vCPUs (Intel Xeon).", "Together these used 24 vCPU-minutes."]}}